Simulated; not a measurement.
{"formula": "NpIBr6", "space_group": "C2/m", "property": "Bader charges", "method": {"name": "r²SCAN+rVV10, with Bader's analysis of the density", "program": "our DFT code", "known_error": "In our tests on over 100 crystals, our DFT code's and VASP's mean charges of an element differed by 0.01 e in the median, and by about 0.3 e at most, in perchlorates, where our DFT code's match a calculation with all the electrons."}, "notes": ["A Bader charge is not an oxidation state: in a salt it's usually smaller, and in an alloy it also counts how the atoms share the space.", "Our own script averages the atoms' charges, and gives any maximum of the density on a bond between two like atoms of a non-metal or metalloid to those atoms.", "The values leave out spin–orbit coupling.", "The remaining notes are on the crystal's structure and ground state.", "A partly filled 5f shell has several states in r²SCAN, and a calculation can end in one that is up to 0.1 eV per atom above the lowest, with another gap and another ranking of the magnetic orders.", "The ground state's moments on neptunium are the spins alone, without the orbital moments that spin–orbit coupling brings. The real moments on neptunium, and their order, may be quite different, or they may vanish.", "r²SCAN puts the filled 5f levels of neptunium too high and the empty ones too low, so the real gap may be much wider than r²SCAN's, as it was by 1.5 to 2 eV in our tests of three dioxides.", "With spin–orbit coupling a gap in r²SCAN+rVV10 is usually too narrow, so it needn't be nearer the real one than the gap without.", "r²SCAN+rVV10 can choose the wrong magnetic order, or give one to a crystal that really has none."], "structure": {"cell": {"a": 6.926, "b": 11.285, "c": 8.528, "beta": 109.75}, "sites": [["Np", "2a", 0, 0, 0], ["I", "2d", 0, 0.5, 0.5], ["Br", "4i", 0.4285, 0, 0.1683], ["Br", "8j", 0.0473, 0.1637, 0.7968]], "relaxed_in": "r²SCAN+rVV10", "starting_structure": "a calculated one from the Alexandria database"}, "values": {"mean_charges_e": {"Np": 2.12, "I": 0.25, "Br": -0.4}, "mean_basin_volumes_Å3": {"Np": 18.5, "I": 46.8, "Br": 37.5}}, "ground_state": {"method": "r²SCAN+rVV10", "program": "our DFT code", "energy_above_hull_meV_per_atom": 62, "magnetic_order": "antiferromagnetic"}, "notes_on_the_results": {"notes": ["The basins leave out 7% of the cell, where the density is under 0.001 electrons per bohr³."]}, "run_times": {"this_property": ["Our DFT code, r²SCAN+rVV10 single point with Bader charges (16 atoms, 72 k-points, spin-polarised): 88 s on 16 vCPUs (Intel Xeon)."]}}